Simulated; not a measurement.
{"formula": "Sr3Au4Bi2", "space_group": "C2/m", "property": "electric field gradients and quadrupole couplings", "method": {"name": "r²SCAN+rVV10", "program": "dft", "known_error": "These runs use's own PAW data, which differ from the ground state's."}, "notes": ["Spin–orbit coupling is left out, which can move the gradients at and beside Au and Bi. In our tests it moved some heavy elements' by next to nothing, and Bi's in Bi₂Se₃ by over half."], "values": {"sites": {"Sr1": {"Vzz_1e21_V_per_m2": 0.83, "asymmetry": 0.23, "isotope": "87Sr", "quadrupole_coupling_size_MHz": 6.14, "highest_NQR_line_MHz": 1.02}, "Sr2": {"Vzz_1e21_V_per_m2": -1.15, "asymmetry": 0.29, "isotope": "87Sr", "quadrupole_coupling_size_MHz": 8.48, "highest_NQR_line_MHz": 1.4}, "Au1": {"Vzz_1e21_V_per_m2": 34.6, "asymmetry": 0.21, "isotope": "197Au", "quadrupole_coupling_size_MHz": 458, "highest_NQR_line_MHz": 231}, "Au2": {"Vzz_1e21_V_per_m2": 33.4, "asymmetry": 0.01, "isotope": "197Au", "quadrupole_coupling_size_MHz": 442, "highest_NQR_line_MHz": 221}, "Bi": {"Vzz_1e21_V_per_m2": -51.1, "asymmetry": 0.22, "Vzz_axis": "at 90° to its shortest bond (to Au)", "isotope": "209Bi", "quadrupole_coupling_size_MHz": 521, "highest_NQR_line_MHz": 86.5}}}, "structure": {"cell": {"a": 11.83, "b": 4.751, "c": 9.417, "beta": 109.54}, "sites": [["Sr", "2a", 0, 0, 0], ["Sr", "4i", 0.3401, 0, 0.3276], ["Au", "4i", 0.0553, 0, 0.396], ["Au", "4i", 0.2753, 0, 0.949], ["Bi", "4i", 0.3844, 0, 0.7197]], "relaxed_in": "r²SCAN+rVV10", "starting_structure": "a calculated one from the Alexandria database"}, "ground_state": {"method": "r²SCAN+rVV10", "program": "dft", "energy_above_hull_meV_per_atom": 28, "magnetic_order": "none"}, "notes_on_the_results": {"notes": ["The gradients are for atoms at rest. Vzz is the tensor's principal value of largest size. A coupling is the size of eQVzz/h, for the isotope's tabulated quadrupole moment Q (Stone, IAEA, INDC(NDS)-0833, 2021, and for Bi arXiv:2503.19488). A site's number counts its element's sites in the structure's order.", "By Löwdin's projections in the DFT code, Bi's p orbital along the axis of Vzz holds 1.43 electrons, and the two across it 1.21 each on average. These counts move charge from anions to cations, so they compare only between sites with like neighbours, and to about 0.03 electron. In our tests such counts followed large changes of a gradient, but not always those of about 10%.", "The gradient at Au1 and Au2 is less sure than the known error says. Those of linear gold(I) were 11 to 38% too small, and those of square-planar gold(III) up to 1.9 mm/s off, most of all where the measured one is near zero.", "At Sr1, Sr2, Au1 and Au2, a coarser mesh of k-points may change the gradient by up to a quarter, or by 0.04 × 10²¹ V/m² where it is small."]}, "run_times": {"this_property": ["r²SCAN+rVV10 single point with electric field gradients (9 atoms, 1,728 k-points): 70 s on 16 vCPUs (Intel Xeon).", "r²SCAN+rVV10 single point with electric field gradients on a coarser k-mesh as a check (9 atoms, 768 k-points): 76 s on 4 vCPUs (Intel Xeon).", "r²SCAN+rVV10 single point (9 atoms, 450 k-points): 23 s on 16 vCPUs (AMD EPYC).", "Together these used 30 vCPU-minutes."]}}